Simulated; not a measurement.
{"formula": "CaBr4", "space_group": "P-1", "property": "spin–orbit splittings at the band edges", "method": {"name": "r²SCAN with spin–orbit coupling", "program": "dft", "known_error": "In our tests on 11 semiconductors with no atom heavier than tellurium, r²SCAN's split-off energies were typically 5% under the measured ones (in Carrier and Wei, arXiv:cond-mat/0403409), while its gaps are usually too narrow, and its spin splittings have had only one test against measurement (Sakano et al., arXiv:1205.3005)."}, "notes": ["The bands, and so the gap, were made self-consistent with spin–orbit coupling, with no atom moved.", "The crystal has an inversion, which with time reversal keeps every level twofold, so no band's spins are split.", "Coordinates of k are in the reciprocal axes of the conventional cell.", "The remaining notes are on the crystal's structure and ground state.", "The gap of a halide in r²SCAN+rVV10 is typically 25 to 35% too narrow, by our tests."], "values": {"r²SCAN_gap_without_the_coupling_eV": 2.13, "r²SCAN_gap_with_the_coupling_eV": 2.06, "valence_top_at": "zone-boundary point k = (0.5, 0.5, 0.5)", "conduction_bottom_at": "near k = (0.34, 0.33, 0.15)", "valence_spin_splitting_meV": 0, "valence_spin_splitting_coefficient_α_eV_Å": 0, "conduction_spin_splitting_meV": 0, "conduction_spin_splitting_coefficient_α_eV_Å": 0}, "structure": {"cell": {"a": 5.564, "b": 7.809, "c": 7.986, "alpha": 69.92, "beta": 86.03, "gamma": 69.92}, "sites": [["Ca", "2i", 0.1508, 0.1742, 0.1101], ["Br", "2i", 0.0973, 0.658, 0.6086], ["Br", "2i", 0.2194, 0.5088, 0.1624], ["Br", "2i", 0.2805, 0.9713, 0.854], ["Br", "2i", 0.3837, 0.8122, 0.4222]], "relaxed_in": "r²SCAN+rVV10", "starting_structure": "a calculated one from the Alexandria database"}, "ground_state": {"method": "r²SCAN+rVV10", "program": "dft", "energy_above_hull_meV_per_atom": 16, "magnetic_order": "none"}, "notes_on_the_results": {"notes": ["Without the coupling, neither edge is a threefold level that lies clear of the other bands, so no split-off energy is given."]}, "run_times": {"this_property": ["r²SCAN single point (10 atoms, 36 k-points): 10 s on 4 vCPUs (Intel Xeon).", "r²SCAN single point (10 atoms, 140 k-points): 7 s on 16 vCPUs (Intel Xeon).", "r²SCAN single point with band energies (10 atoms, 36 k-points, bands at 156 k-points): 9 s on 16 vCPUs (Intel Xeon).", "r²SCAN single point with band energies, 3 runs (10 atoms, 36 k-points): from 9 s (bands at 24 k-points) to 12 s (bands at 15 k-points) on 4 vCPUs, summing to 31 s.", "r²SCAN+SOC single point with band energies (10 atoms, 36 k-points, with a search for the band edges over many further k-points): 24 s on 16 vCPUs (Intel Xeon).", "Together these used 13 vCPU-minutes."]}}